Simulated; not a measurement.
{"formula": "Ag2GeTe3", "space_group": "Cc", "property": "refractive index and optical absorption", "method": {"name": "r²SCAN+rVV10 by independent particles, moved to HSE06's gap, without excitons, local fields, phonons or spin–orbit coupling", "program": "dft", "known_error": "In our test on PbTe, whose gap spin–orbit coupling nearly closes, this method falsely made it a solar cell of 28% efficiency."}, "notes": ["The onsets share the error of HSE06's gap. In our tests on 80 compounds of Cu or Ag, HSE06 missed the measured gap by 0.35 eV on average, and was usually too narrow.", "Coordinates of k are in the reciprocal axes of the conventional cell.", "The remaining notes are on the crystal's structure and ground state.", "r²SCAN+rVV10 puts Cu's and Ag's filled d levels too high, so such a compound's gap is typically 0.6 to 1.1 eV too narrow, and can close.", "With spin–orbit coupling a gap in r²SCAN+rVV10 is usually too narrow, so it needn't be nearer the real one than the gap without."], "caution": "Some of these results are doubtful; see the notes after them.", "values": {"refractive_index_at_long_wavelengths": 3.87, "electronic_permittivity": 15.0, "refractive_index_at_589_nm": 3.04, "refractive_index_at_589_nm_by_polarisation": {"at 33° from a": 2.85, "at 16° from c": 3.12, "along b": 3.16}, "birefringence_at_long_wavelengths": 0.313, "birefringence_at_589_nm": 0.306, "abbe_number": null, "onset_of_direct_absorption_at_1_per_μm_eV": 0.51, "onset_above_band_gap_eV": 0.02, "onset_of_direct_absorption_at_10_per_μm_eV": 0.98, "direct_absorption_at_589_nm_per_μm": 27, "efficiency_of_an_ideal_solar_cell_0.5_μm_thick_by_direct_absorption_percent": 14.1}, "structure": {"cell": {"a": 7.511, "b": 13.495, "c": 7.538, "beta": 106.66}, "sites": [["Ag", "4a", 0, 0.0948, 0], ["Ag", "4a", 0.048, 0.2653, 0.5526], ["Ge", "4a", 0.0453, 0.4183, 0.0455], ["Te", "4a", 0.4252, 0.2384, 0.6688], ["Te", "4a", 0.4015, 0.4154, 0.1215], ["Te", "4a", 0.3971, 0.073, 0.175]], "relaxed_in": "r²SCAN+rVV10", "starting_structure": "a calculated one from the Open Quantum Materials Database"}, "ground_state": {"method": "r²SCAN+rVV10", "program": "dft", "energy_above_hull_meV_per_atom": 13, "magnetic_order": "none"}, "notes_on_the_results": {"notes": ["Spin–orbit coupling takes much of HSE06's gap, so this spectrum, which lacks it, may be far from the real one.", "Every transition is moved up by 0.27 eV, which makes the least direct gap 0.50 eV, as in HSE06. That is also its band gap, to within 0.02 eV.", "The transition across r²SCAN+rVV10's least direct gap, at a point near k = (0.02, 0, 0), is allowed: its Kane energy 2|p|²/m is 1.71 eV, as a mean over polarisations. Another strong transition lies only 0.11 eV higher, and isn't counted.", "The polarisations' onsets lie close together: their spread, from where one reaches 1 per μm to where all do, is 0.07 eV.", "Up to 7 eV, the mean ε₂, smoothed, has peaks of 12 at 1.3 eV and 10 at 4.5 eV.", "Light of 589 nm lies above the direct gap, so the index there is the real part of a complex one, which we haven't tested and which can change fast with the wavelength. The mean index doesn't rise from 656 nm to 486, where it is 2.96 and 2.91, so it has no Abbe number.", "Sunlight (AM1.5G) offers 66.8 mA/cm² above the band gap of 0.49 eV, of which a film 500 nm thick on a mirror, with no reflection at its front, absorbs 65.3. With only the radiative loss of a perfect absorber with that gap, a film's efficiency would be 14.1%. That is as uncertain as the absorption near the edge.", "The shift exceeds the gap that it corrects, so the strength of the absorption near the edge is uncertain.", "Spin–orbit coupling, which is left out, narrows the least direct gap by 0.22 eV, and may move the onsets by as much. A solar cell's efficiency could be far from this one.", "Spin–orbit coupling may invert these bands, which would make this spectrum's edge false.", "The remaining notes are on the crystal's structure and ground state.", "The crystal's relaxation moved far from the starting structure."]}, "run_times": {"this_property": ["HSE06 single point with band energies, 2 runs (12 atoms, 36 k-points): 72 s (bands at 5 k-points) and 81 s (bands at 4 k-points) on 16 vCPUs (AMD EPYC).", "HSE06 single point (12 atoms, 36 k-points): 2.7 min on 16 vCPUs (AMD EPYC).", "r²SCAN+rVV10 single point with independent-particle optics, 2 runs (12 atoms, 96 k-points): 35 s (1 k-point for the optics, 17 empty bands) and 13 min (65 empty bands) on 16 vCPUs (AMD EPYC).", "Together these used 4.9 vCPU-hours."]}}